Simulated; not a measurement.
{"formula": "La2ScAu4Al3", "space_group": "P-4m2", "property": "Mössbauer parameters", "of": {"nucleus": "197Au"}, "method": {"name": "r²SCAN", "program": "dft", "known_error": "Those of linear gold(I) were 11 to 38% too small, and those of square-planar gold(III) up to 1.9 mm/s off, most of all where the measured one is near zero."}, "notes": ["Spin–orbit coupling is left out, which can move the gradients at and beside Au. In our tests it moved some heavy elements' by next to nothing, and Bi's in Bi₂Se₃ by over half.", "The line was fitted to shifts from −1.47 to +2.45 mm/s, so one outside that range may be further off."], "caution": "Some of these results are doubtful; see the notes after them.", "structure": {"cell": {"a": 4.535, "c": 10.557}, "sites": [["La", "2g", 0, 0.5, 0.2632], ["Sc", "1a", 0, 0, 0], ["Au", "1c", 0.5, 0.5, 0.5], ["Au", "1d", 0, 0, 0.5], ["Au", "2g", 0, 0.5, 0.8601], ["Al", "1b", 0.5, 0.5, 0], ["Al", "2g", 0, 0.5, 0.6236]], "relaxed_in": "r²SCAN", "starting_structure": "a calculated one from the Alexandria database"}, "values": {"sites": {"Au1": {"isomer_shift_mm_per_s": null, "quadrupole_splitting_mm_per_s": -0.88, "Vzz_1e21_V_per_m2": -8.26, "asymmetry": 0, "Vzz_axis": "along c"}, "Au2": {"isomer_shift_mm_per_s": null, "quadrupole_splitting_mm_per_s": -0.3, "Vzz_1e21_V_per_m2": -2.81, "asymmetry": 0, "Vzz_axis": "along c"}, "Au3": {"isomer_shift_mm_per_s": null, "quadrupole_splitting_mm_per_s": 2.45, "Vzz_1e21_V_per_m2": 21.5, "asymmetry": 0.69, "Vzz_axis": "at right angles to c"}}}, "ground_state": {"method": "r²SCAN", "program": "dft", "energy_above_hull_meV_per_atom": 42, "magnetic_order": "none"}, "notes_on_the_results": {"notes": ["The parameters are for atoms at rest. Velocities are for the γ ray of 77.3 keV. The splitting has the sign of eQVzz, for the ground level's tabulated quadrupole moment Q of +547 mb (Stone, IAEA, INDC(NDS)-0833, 2021). A site's number counts its element's sites in the structure's order.", "At Au1 the isomer shift comes out as +4.64 mm/s.", "At Au2 the isomer shift comes out as +4.43 mm/s.", "At Au2, a coarser mesh of k-points changes the quadrupole splitting by 0.02 mm/s.", "At Au3 the isomer shift comes out as +5.91 mm/s.", "By Löwdin's projections in the DFT code, Au1's d orbitals hold 9.59 electrons, and dxy + dx²−y² − (dxz + dyz)/2 − dz² is +0.02, with z along the axis of Vzz; Au2's d orbitals hold 9.59 electrons, and dxy + dx²−y² − (dxz + dyz)/2 − dz² is +0.01, with z along the axis of Vzz; Au3's d orbitals hold 9.52 electrons, and dxy + dx²−y² − (dxz + dyz)/2 − dz² is 0.00, with z along the axis of Vzz. These counts move charge from anions to cations, so they compare only between sites with like neighbours, and to about 0.03 electron. A positive imbalance makes Vzz more positive, but uneven p orbitals, which aren't counted, often outweigh it.", "The isomer shift is against a source in Pt, from the density at the nucleus by a straight line that is fitted to the measured shifts of 12 sites. It misses those by nearly a fifth of their range, so the shift isn't given as a value."]}, "run_times": {"this_property": ["r²SCAN single point with electric field gradients (10 atoms, 1,800 k-points): 4.2 min on 4 vCPUs (Intel Xeon).", "r²SCAN single point with electric field gradients on a coarser k-mesh as a check (10 atoms, 864 k-points): 98 s on 4 vCPUs (Intel Xeon).", "r²SCAN single point (10 atoms, 384 k-points): 27 s on 4 vCPUs (AMD EPYC).", "Together these used 25 vCPU-minutes."]}}